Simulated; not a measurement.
{"film": "organosilicate glass (SiCOH) with two methyl groups to three Si", "guest": "Sb", "method": "Plane-wave PAW DFT in our DFT code, at Γ, in fixed periodic cells with one added atom of the guest. Many starts were proposed by a learned potential, and r²SCAN found every structure here, with a cutoff of 330 eV, coarse grids and a held total spin. Energies are single points at those structures, with a free spin and the program's search for lower electronic states, in r²SCAN, r²SCAN+rVV10 and PBEsol at 570 eV, and in HSE06 and DD-PBE0 at 510 eV. (The cutoffs are smooth, and the program's warnings quote their upper ends, 10% higher.) Another method may prefer another site, spin or path than r²SCAN's. DD-PBE0 is PBE0 with 1/ε∞ of exact exchange, here 0.48. A full shell with a wide gap was tested for a magnetic state only in r²SCAN. There is no spin–orbit coupling, and no thermal or zero-point term. A cell's highest filled and lowest empty Kohn–Sham levels are given where they lie at the guest, shifted for its images, which can put them outside the gap.", "cells": "The film is modelled by 5 periodic cells, with no surface, which were chosen from 12 for a low energy and a wide gap. Each was built from chosen groups, with no dangling bond, by Wooten, Winer and Weaire's bond switching on our own rough springs, at a chosen 1.45 g/cm³, so its chemistry is assumed, and a deposited film has more defects. The learned potential PET-MAD-S 1.6 then relaxed each, with or without a brief anneal, and kept whichever of 50 or more local disturbances lowered it, and r²SCAN+rVV10 relaxed it to zero stress. This record uses 4 of them.", "check_against_measurements": "We found no measured energy of solution or charge level to check these against. Ten ions' bonds in silica, two silicate glasses and As₂Se₃ were a mean of 3.7% from those in X-ray absorption, and mostly too long, which missed our mark of 3%. The measured ions have compensating charges nearby, which these lack, and six are in a glass of another composition.", "known_errors": "Cells scatter by a median 0.14 eV, and in 10 trials another seed's first search moved the stablest energy by a mean of 0.15 eV (each about 6% of a typical one), and at worst by 0.65 eV. In cells four times as large, 9 energies at charge +1 moved by a mean of 0.02 eV (about 1%), 16 at +2 by 0.10 eV (2%), and 10 at higher charges by 0.25 eV (5%), and at worst by 0.53 eV. About a tenth of charged sites have a potential that is centred away from the guest, and can be further off. VASP's r²SCAN, at the same structures, differed from 21 energies of solution by a mean of 0.04 eV (1.5%). A search twice as hard found a site over 0.1 eV lower for 16 of 81 charges, and ended that much higher for 3. Real films have rarer and deeper sites, and other defects, than a few small cells do, and their density may differ.", "film_alone": {"atoms_in_a_cell": {"Si": 27, "C": 18, "O": 45, "H": 54}, "density_g_per_cm3": 1.6, "r²SCAN_permittivity_at_Γ_as_a_median_of_three_cells": {"static": 3.08, "optical": 2.09}, "gap_at_Γ_eV": {"r²SCAN": 6.3, "r²SCAN+rVV10": 6.16, "PBEsol": 5.66, "HSE06": 7.13, "DD-PBE0": 9.95}}, "definitions": "An energy of solution is that of moving one atom from its own crystal (rhombohedral Sb, relaxed in each semilocal method on a dense mesh), or from the vacuum, to the lowest site found in a cell. Any electrons go to or from the middle of that method's gap. A real contact sets another Fermi level, and each eV higher adds the charge × 1 eV, so a negative energy needn't mean that the metal dissolves. A charge is the whole cell's, and needn't be the guest's oxidation state. Its images are corrected by Kumagai and Oba's scheme. Charges from −1 to +2 were tried. A learned potential relaxed over 100 starts in a cell, in its voids and its bonds, and at each charge r²SCAN relaxed the lowest few and some others. The guest replaces no atom, so a slow reaction with the film could end lower. A charge has values only if r²SCAN leaves no loose electron, hole or spin in the film in at least half of the cells, though the film's own bonds may take up or give a pair of electrons. A level under 0 or over the gap lies in a band. Two of the film's atoms count as bonded up to 0.33 Å over their covalent radii's sum, unless both are Si, Ge, B or P and they share two or more N, O or C neighbours. A bond is listed as broken or made only if their distance also changes by over 0.5 Å, and a metal's contacts with metals, Si or Ge aren't listed.", "stablest_charge_at_mid-gap": {"r²SCAN": "0", "r²SCAN+rVV10": "0", "PBEsol": "0", "HSE06": "0", "DD-PBE0": "0"}, "its_mean_energy_of_solution_eV": {"from_its_crystal": {"r²SCAN": 2.1, "r²SCAN+rVV10": 2.03, "PBEsol": 2.36}, "from_the_free_atom": {"r²SCAN": -0.44, "r²SCAN+rVV10": -0.76, "PBEsol": -0.74, "HSE06": -0.24, "DD-PBE0": -0.12}}, "references'_moments_μB": {"the_free_atom": 3.0}, "mean_charge_levels_over_the_valence_edge_eV": {"r²SCAN": {"+2/+1": 0.3, "+1/0": 2.46, "0/−1": 4.69}, "r²SCAN+rVV10": {"+2/+1": 0.31, "+1/0": 2.5, "0/−1": 4.66}, "PBEsol": {"+2/+1": 0.1, "+1/0": 2.44, "0/−1": 4.16}, "HSE06": {"+2/+1": 1.02, "+1/0": 3.16, "0/−1": 5.39}, "DD-PBE0": {"+2/+1": 2.59, "+1/0": 4.86, "0/−1": 7.2}}, "methods_agree_on": {"the_stablest_charge": true, "the_sign_from_its_crystal": true, "the_sign_from_the_free_atom": true}, "by_charge": {"−1": {"mean_from_its_crystal_eV": {"r²SCAN": 3.64, "r²SCAN+rVV10": 3.62, "PBEsol": 3.68}, "mean_from_the_free_atom_eV": {"r²SCAN": 1.1, "r²SCAN+rVV10": 0.83, "PBEsol": 0.58, "HSE06": 1.59, "DD-PBE0": 2.1}, "r²SCAN_lowest_sites": {"cell 1": {"from_its_crystal_eV": 3.58, "charge_correction_in_that_eV": 0.54, "film's_bonds_changed": {"broken": {"Si–C": 1}}, "neighbours_Å": "C 2.22, Si 2.46", "guest's_Bader_charge_e": -0.08, "cell's_moment_μB": 0, "highest_filled_level": {"over_the_film's_valence_edge_eV": 5.3, "share_on_the_guest": 0.59}, "atoms_within_3.6_Å_of_the_guest_xyz": "C -0.48 0.69 -2.06; Si 1.51 -1.73 -0.88; H -1.54 0.94 -2.09; H -0.28 -0.09 -2.78; H 0.10 1.58 -2.31; H -2.45 -0.95 -1.60; H -3.04 1.08 0.08; H 1.06 3.02 -0.52; H 2.27 1.98 -1.21; H -1.37 0.00 2.98; H 2.19 -0.44 2.52; O 0.97 -2.36 -2.33; O 1.73 -3.03 0.16"}, "cell 2": {"from_its_crystal_eV": 3.69, "charge_correction_in_that_eV": 0.54, "film's_bonds_changed": {"broken": {"Si–C": 1}}, "neighbours_Å": "C 2.21, Si 2.49", "guest's_Bader_charge_e": -0.15, "cell's_moment_μB": 0, "highest_filled_level": {"over_the_film's_valence_edge_eV": 5.52, "share_on_the_guest": 0.58}, "atoms_within_3.6_Å_of_the_guest_xyz": "C -1.15 0.20 1.88; Si 0.34 -2.45 0.25; H -0.80 1.10 2.39; H -0.98 -0.65 2.53; H -2.22 0.29 1.68; H -0.06 2.42 -1.67; H 2.55 0.60 1.42; H -3.21 0.41 -0.60; O 1.86 -2.94 -0.18; O 0.14 -3.05 1.78; O -0.59 -3.49 -0.66"}, "cell 3": {"from_its_crystal_eV": 3.77, "charge_correction_in_that_eV": 0.55, "film's_bonds_changed": {"broken": {"Si–C": 1}}, "neighbours_Å": "C 2.21, Si 2.51", "guest's_Bader_charge_e": -0.1, "cell's_moment_μB": 0, "highest_filled_level": {"over_the_film's_valence_edge_eV": 5.44, "share_on_the_guest": 0.57}, "atoms_within_3.6_Å_of_the_guest_xyz": "C -1.55 -0.51 1.50; Si 2.09 -0.39 1.33; H -2.28 0.29 1.49; H -2.04 -1.44 1.21; H -1.15 -0.63 2.50; H -1.49 -2.54 -0.82; H -0.08 -2.82 1.40; H 0.71 3.15 -0.37; H 0.58 -1.90 -2.65; H -1.00 2.58 -1.95; O 3.44 0.15 0.52; O 1.22 0.99 -3.14; O 2.20 0.42 2.76"}, "cell 4": {"from_its_crystal_eV": 3.52, "charge_correction_in_that_eV": 0.55, "film's_bonds_changed": {"broken": {"Si–C": 1}}, "neighbours_Å": "C 2.21, Si 2.49", "guest's_Bader_charge_e": -0.11, "cell's_moment_μB": 0, "highest_filled_level": {"over_the_film's_valence_edge_eV": 5.33, "share_on_the_guest": 0.62}, "atoms_within_3.6_Å_of_the_guest_xyz": "C 1.64 -1.48 0.16; Si 0.05 0.33 -2.47; H 1.66 -1.81 1.20; H 2.60 -1.04 -0.09; H 1.46 -2.35 -0.48; H -0.72 -3.01 -0.88; H 1.21 2.28 2.01; O -1.42 0.95 -2.95; H -3.49 -0.01 0.76"}}}, "0": {"mean_from_its_crystal_eV": {"r²SCAN": 2.1, "r²SCAN+rVV10": 2.03, "PBEsol": 2.36}, "mean_from_the_free_atom_eV": {"r²SCAN": -0.44, "r²SCAN+rVV10": -0.76, "PBEsol": -0.74, "HSE06": -0.24, "DD-PBE0": -0.12}, "r²SCAN_lowest_sites": {"cell 1": {"from_its_crystal_eV": 2.06, "film's_bonds_changed": {"broken": {"Si–C": 1}}, "neighbours_Å": "C 2.18, Si 2.58", "guest's_Bader_charge_e": 0.32, "cell's_moment_μB": 1.0, "guest's_Hirshfeld_moment_μB": 0.81, "highest_filled_level": {"over_the_film's_valence_edge_eV": 2.24, "share_on_the_guest": 0.7}, "lowest_empty_level": {"over_the_film's_valence_edge_eV": 4.05, "share_on_the_guest": 0.66}, "atoms_within_3.6_Å_of_the_guest_xyz": "C -0.66 -1.06 -1.78; Si 0.87 1.93 -1.48; H -1.43 -0.47 -2.27; H 0.18 -1.18 -2.46; H -1.05 -2.04 -1.50; H -3.22 -0.36 0.17; H 3.27 -0.67 -0.20; O -0.09 2.15 -2.76; O 2.37 1.64 -2.00; O 0.88 3.34 -0.68"}, "cell 2": {"from_its_crystal_eV": 2.16, "film's_bonds_changed": {"broken": {"Si–C": 1}}, "neighbours_Å": "C 2.17, Si 2.57", "guest's_Bader_charge_e": 0.34, "cell's_moment_μB": 1.0, "guest's_Hirshfeld_moment_μB": 0.77, "highest_filled_level": {"over_the_film's_valence_edge_eV": 2.32, "share_on_the_guest": 0.65}, "lowest_empty_level": {"over_the_film's_valence_edge_eV": 4.1, "share_on_the_guest": 0.61}, "atoms_within_3.6_Å_of_the_guest_xyz": "C -0.10 0.41 2.13; Si 0.55 -2.49 0.35; H -0.29 1.47 2.28; H 0.84 0.14 2.60; H -0.90 -0.18 2.59; H 2.76 0.54 1.01; H 0.26 2.68 -1.51; H -3.08 0.68 -0.44; O 2.12 -2.75 0.05; O -0.30 -3.45 -0.64; O 0.29 -2.97 1.88; O -2.24 -2.09 -1.82"}, "cell 3": {"from_its_crystal_eV": 2.12, "film's_bonds_changed": {"broken": {"C–H": 1}}, "neighbours_Å": "H 1.72, C 2.18", "guest's_Bader_charge_e": 0.74, "cell's_moment_μB": 1.0, "guest's_Hirshfeld_moment_μB": 0.83, "highest_filled_level": {"over_the_film's_valence_edge_eV": 2.58, "share_on_the_guest": 0.68}, "lowest_empty_level": {"over_the_film's_valence_edge_eV": 4.45, "share_on_the_guest": 0.64}, "atoms_within_3.6_Å_of_the_guest_xyz": "H 0.79 1.11 1.04; C -1.70 -0.21 1.34; H -2.15 0.79 1.43; H -2.42 -0.86 0.84; Si -1.32 -0.80 3.05; O 3.34 0.14 -0.89; H -2.37 1.76 -2.02"}, "cell 4": {"from_its_crystal_eV": 2.07, "film's_bonds_changed": {"broken": {"Si–C": 1}}, "neighbours_Å": "C 2.18, Si 2.56", "guest's_Bader_charge_e": 0.33, "cell's_moment_μB": 1.0, "guest's_Hirshfeld_moment_μB": 0.81, "highest_filled_level": {"over_the_film's_valence_edge_eV": 2.32, "share_on_the_guest": 0.7}, "lowest_empty_level": {"over_the_film's_valence_edge_eV": 4.13, "share_on_the_guest": 0.66}, "atoms_within_3.6_Å_of_the_guest_xyz": "C -0.62 -2.08 -0.19; Si 1.89 -0.62 1.60; H -1.50 -2.13 -0.82; H -0.85 -2.48 0.79; H 0.19 -2.66 -0.63; H -0.20 -1.27 -2.83; O 1.20 -1.10 2.99; O 2.83 0.69 1.90; H -0.36 3.47 0.34; O 2.87 -1.81 1.09"}}}, "+1": {"mean_from_its_crystal_eV": {"r²SCAN": 2.79, "r²SCAN+rVV10": 2.62, "PBEsol": 2.75}, "mean_from_the_free_atom_eV": {"r²SCAN": 0.25, "r²SCAN+rVV10": -0.18, "PBEsol": -0.35, "HSE06": 0.17, "DD-PBE0": 0.0}, "r²SCAN_lowest_sites": {"cell 1": {"from_its_crystal_eV": 2.78, "charge_correction_in_that_eV": 0.46, "film's_bonds_changed": {"broken": {"C–H": 1}}, "neighbours_Å": "H 1.71, C 2.15, O 2.47, O 2.48", "guest's_Bader_charge_e": 1.43, "cell's_moment_μB": 0, "highest_filled_level": {"over_the_film's_valence_edge_eV": -0.26, "share_on_the_guest": 0.4}, "lowest_empty_level": {"over_the_film's_valence_edge_eV": 3.92, "share_on_the_guest": 0.48}, "atoms_within_3.6_Å_of_the_guest_xyz": "H -1.49 0.62 0.56; C 1.12 1.53 1.02; O -0.63 1.45 -1.90; O -0.48 -1.56 1.87; H 1.02 1.28 2.08; H 2.16 1.38 0.74; O -2.05 -0.73 -2.02; O 1.81 -2.23 0.95; Si -2.09 0.83 -2.40; Si 0.51 -2.89 1.64; H 3.35 -0.12 -0.57; Si 0.69 3.32 0.79; Si -2.03 -1.47 2.50"}, "cell 2": {"from_its_crystal_eV": 2.86, "charge_correction_in_that_eV": 0.46, "film's_bonds_changed": {"broken": {"C–H": 1}}, "neighbours_Å": "H 1.70, C 2.14, O 2.24", "guest's_Bader_charge_e": 1.38, "cell's_moment_μB": 0, "highest_filled_level": {"over_the_film's_valence_edge_eV": -0.68, "share_on_the_guest": 0.44}, "lowest_empty_level": {"over_the_film's_valence_edge_eV": 3.09, "share_on_the_guest": 0.55}, "atoms_within_3.6_Å_of_the_guest_xyz": "H 0.78 -1.41 0.57; C 1.17 1.29 1.25; O -1.57 -0.16 1.59; H 2.20 1.12 0.92; H 1.12 0.88 2.26; Si -2.97 0.57 0.97; O -2.52 2.02 0.45; Si 0.82 3.10 1.15; O -0.43 -2.24 2.57; O -3.43 -0.39 -0.22; Si -1.56 -1.18 2.95"}, "cell 3": {"from_its_crystal_eV": 2.77, "charge_correction_in_that_eV": 0.49, "film's_bonds_changed": {"broken": {"C–H": 1}}, "neighbours_Å": "H 1.70, C 2.15, O 2.31", "guest's_Bader_charge_e": 1.38, "cell's_moment_μB": 0, "highest_filled_level": {"over_the_film's_valence_edge_eV": -0.7, "share_on_the_guest": 0.4}, "lowest_empty_level": {"over_the_film's_valence_edge_eV": 3.17, "share_on_the_guest": 0.51}, "atoms_within_3.6_Å_of_the_guest_xyz": "H -0.03 0.83 1.48; C -0.69 1.68 -1.15; O 2.27 0.43 0.00; H -0.63 1.39 -2.19; H -0.09 2.57 -0.97; O -2.84 0.61 0.27; Si -2.42 1.97 -0.57; H -1.14 -2.93 -0.82; O 2.38 -1.37 -1.92; O 0.38 -2.64 2.13; Si 3.19 -0.13 -1.30; Si 2.96 1.21 1.38; O 1.82 -3.05 -0.01; O 1.98 2.44 1.67"}, "cell 4": {"from_its_crystal_eV": 2.75, "charge_correction_in_that_eV": 0.46, "film's_bonds_changed": {"broken": {"C–H": 1}}, "neighbours_Å": "H 1.71, C 2.17, O 2.38, O 2.49", "guest's_Bader_charge_e": 1.4, "cell's_moment_μB": 0, "highest_filled_level": {"over_the_film's_valence_edge_eV": -0.65, "share_on_the_guest": 0.38}, "lowest_empty_level": {"over_the_film's_valence_edge_eV": 3.7, "share_on_the_guest": 0.47}, "atoms_within_3.6_Å_of_the_guest_xyz": "H -0.09 0.22 -1.70; C 2.16 0.16 -0.02; O 0.59 2.30 0.20; O 0.01 -2.46 -0.37; H 2.56 -0.26 0.90; H 2.58 -0.36 -0.87; Si 2.22 1.98 -0.11; Si -1.45 -2.87 0.33; H 1.33 -1.20 2.73; O -2.58 -1.96 -0.41; O -1.33 -2.50 1.87; O -0.93 0.99 3.21"}}}, "+2": {"mean_from_its_crystal_eV": {"r²SCAN": 5.64, "r²SCAN+rVV10": 5.39, "PBEsol": 5.48}, "mean_from_the_free_atom_eV": {"r²SCAN": 3.1, "r²SCAN+rVV10": 2.6, "PBEsol": 2.38, "HSE06": 2.71, "DD-PBE0": 2.38}, "r²SCAN_lowest_sites": {"cell 1": {"from_its_crystal_eV": 5.73, "charge_correction_in_that_eV": 1.96, "film's_bonds_changed": "none", "neighbours_Å": "O 2.26, O 2.36, O 2.48, O 2.58", "guest's_Bader_charge_e": 1.46, "cell's_moment_μB": 1.0, "guest's_Hirshfeld_moment_μB": 0.74, "highest_filled_level": {"over_the_film's_valence_edge_eV": -0.95, "share_on_the_guest": 0.61}, "lowest_empty_level": {"over_the_film's_valence_edge_eV": 0.85, "share_on_the_guest": 0.62}, "atoms_within_3.6_Å_of_the_guest_xyz": "O -1.37 -1.62 -0.78; O -1.92 1.36 0.22; O 0.30 2.46 0.11; O 1.03 -1.94 -1.34; O 2.68 -0.20 -0.60; H 1.90 -0.08 2.29; H -0.07 0.97 2.86; Si -0.43 -2.25 -2.05; Si -1.26 2.91 0.36; H -0.83 1.62 -2.64; H 0.93 1.41 -2.75; Si 2.60 -1.46 -1.67; O -3.30 -0.76 0.71; Si -3.49 0.74 0.17; Si -2.88 -2.11 -0.10"}, "cell 2": {"from_its_crystal_eV": 5.83, "charge_correction_in_that_eV": 1.91, "film's_bonds_changed": "none", "neighbours_Å": "O 2.17, O 2.29, O 2.29", "guest's_Bader_charge_e": 1.46, "cell's_moment_μB": 1.0, "guest's_Hirshfeld_moment_μB": 0.81, "highest_filled_level": {"over_the_film's_valence_edge_eV": -1.34, "share_on_the_guest": 0.68}, "lowest_empty_level": {"over_the_film's_valence_edge_eV": 0.57, "share_on_the_guest": 0.71}, "atoms_within_3.6_Å_of_the_guest_xyz": "O 1.87 -0.46 -1.00; O 1.32 -1.51 1.10; O 0.09 0.65 -2.19; Si 1.47 -0.20 -2.65; Si 2.67 -1.50 0.09; H -0.51 2.69 1.95; H 1.73 0.64 2.86; H 2.79 1.90 0.55; Si -1.34 0.97 -3.06; Si 0.72 -2.92 1.87; O -2.16 -0.37 -2.82"}, "cell 3": {"from_its_crystal_eV": 5.24, "charge_correction_in_that_eV": 1.78, "film's_bonds_changed": {"broken": {"Si–C": 1}, "made": {"Si–O": 1}}, "neighbours_Å": "C 2.14, O 2.25", "guest's_Bader_charge_e": 1.1, "cell's_moment_μB": 1.0, "guest's_Hirshfeld_moment_μB": 0.8, "highest_filled_level": {"over_the_film's_valence_edge_eV": -0.16, "share_on_the_guest": 0.71}, "lowest_empty_level": {"over_the_film's_valence_edge_eV": 1.73, "share_on_the_guest": 0.68}, "atoms_within_3.6_Å_of_the_guest_xyz": "C -1.49 0.58 -1.42; O 1.63 0.16 -1.54; H -2.33 1.00 -0.85; H -1.09 1.35 -2.08; H -1.82 -0.28 -2.00; O -1.96 0.11 1.97; O 0.43 -1.87 -2.71; H 2.08 -0.19 2.69; Si 1.82 -1.09 -2.67; Si 2.84 1.38 -1.35; O 2.62 -2.22 0.45; O 2.01 2.69 -0.94; O 0.68 -2.76 2.12"}, "cell 4": {"from_its_crystal_eV": 5.76, "charge_correction_in_that_eV": 1.92, "film's_bonds_changed": "none", "neighbours_Å": "O 2.29, O 2.29, O 2.30, O 2.48", "guest's_Bader_charge_e": 1.47, "cell's_moment_μB": 1.0, "guest's_Hirshfeld_moment_μB": 0.8, "highest_filled_level": {"over_the_film's_valence_edge_eV": -1.23, "share_on_the_guest": 0.69}, "lowest_empty_level": {"over_the_film's_valence_edge_eV": 0.64, "share_on_the_guest": 0.7}, "atoms_within_3.6_Å_of_the_guest_xyz": "O 0.57 -1.61 -1.52; O 1.58 0.57 -1.56; O 0.88 2.12 0.17; O -1.01 1.57 1.63; Si 1.94 -0.96 -2.20; Si 1.95 2.15 -1.12; Si 0.06 2.81 1.45; H -3.11 -0.47 0.48; O -1.03 -3.08 -0.18; H -2.41 -1.06 2.01; Si -0.41 -3.00 -1.68; C -3.08 -0.32 1.56; O 1.95 0.50 2.99"}}}}, "run_times": ["the guest's starting places, by geometry alone, 4 runs: 20 to 24 s each on 4 vCPUs (AMD EPYC, Intel Xeon).", "relaxations with a learned potential, and not DFT, 32 runs (145 atoms): 5 to 40 s each on one shared H100.", "relaxations at each charge, in r²SCAN at the searches' cutoff, in our DFT code, 4 runs (145 atoms): 3,991 to 4,865 s each on 8 vCPUs (AMD EPYC, Intel Xeon).", "single points in r²SCAN, then r²SCAN+rVV10, then PBEsol, with the search for lower states, in our DFT code, 20 runs (144 to 145 atoms): 49 to 415 s each on 8 vCPUs (AMD EPYC, Intel Xeon).", "single points in HSE06, then DD-PBE0, with the search for lower states, in our DFT code, 20 runs (144 to 145 atoms): 18 to 33 s each on one H200.", "relaxations of the film with the guest taken out, in r²SCAN at the searches' cutoff, in our DFT code, 4 runs (144 atoms): 375 to 430 s each on 4 vCPUs (AMD EPYC, Intel Xeon).", "single points in r²SCAN, with the search for lower states, in our DFT code (144 atoms): 33 s on 8 vCPUs (AMD EPYC).", "the free atom in r²SCAN, in our DFT code (1 atoms): 38 s on 8 vCPUs (AMD EPYC).", "the free atom in r²SCAN+rVV10, in our DFT code (1 atoms): 64 s on 8 vCPUs (AMD EPYC).", "the free atom in PBEsol, in our DFT code (1 atoms): 25 s on 8 vCPUs (AMD EPYC).", "the free atom in HSE06, in our DFT code (1 atoms): 30 s on 8 vCPUs (AMD EPYC).", "the free atom in DD-PBE0, in our DFT code (1 atoms): 46 s on 8 vCPUs (AMD EPYC).", "the guest's own crystal, relaxed in r²SCAN, in our DFT code (2 atoms): 23 s on 8 vCPUs (AMD EPYC).", "the guest's own crystal, relaxed in r²SCAN+rVV10, in our DFT code (2 atoms): 21 s on 8 vCPUs (AMD EPYC).", "the guest's own crystal, relaxed in PBEsol, in our DFT code (2 atoms): 15 s on 8 vCPUs (AMD EPYC)."]}